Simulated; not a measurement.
{"formula": "Pt2RhGe", "space_group": "Fmmm", "property": "orbital make-up of the electronic states", "method": {"name": "r²SCAN, with Löwdin's projections of the states", "program": "our DFT code", "known_error": "In our tests on 61 crystals, our DFT code and VASP agreed within 0.05 eV on a centre and 1 point on a share nine times in ten, but another choice of orbitals often changes a share by 10 to 60% of itself, and typically moves a centre by 0.1 eV, or by 0.3 for an early metal's d and 0.7 for a metal's p."}, "notes": ["Our DFT code projects the states on free atoms' orbitals, made orthogonal by Löwdin's method, and our own script averages over energy, so counts and shares are approximate.", "A shell's centre is the mean energy of the middle 80% of its filled states, over all its element's atoms, and its marks are the means around their 10% and 90% points. Its count includes its share of the bonds, so a formally empty shell has one too.", "Energies are from the Fermi level, and states are counted down to −12 eV, or −17 for Ge 4s and Ge 4p. A shell may have gaps between its marks, so its centre is a mean and needn't be a level. Weight in a distant band can pull a mark far out, and the centre too.", "Densities of states are of both spins, and are converged to about 5%, except beside narrow peaks and in dips. Those at the Fermi level are averaged over about 0.1 eV, so beside a steep edge they take in its tail.", "The rest of the states lies in shells that aren't named, such as most elements' outer s, or in no orbital, as between the atoms. Most metals' empty p shells aren't projected on, so their neighbours' counts and shares take in part of that weight.", "These states are calculated without spin–orbit coupling, which would split Pt 5d."], "structure": {"cell": {"a": 7.594, "b": 7.831, "c": 7.947}, "sites": [["Pt", "8f", 0.25, 0.25, 0.25], ["Pt", "8h", 0, 0.192, 0], ["Rh", "8g", 0.3126, 0, 0], ["Ge", "8i", 0, 0, 0.2502]], "relaxed_in": "r²SCAN", "starting_structure": "a calculated one, made by putting other elements into a structure from the Materials Project or the Crystallography Open Database and relaxing it with the learned potential PET-OMat"}, "values": {"filled_shells": {"Pt 5d": {"electrons_per_atom": 8.9, "centre_eV": -3.67, "lower_mark_eV": -6.1, "upper_mark_eV": -1.2}, "Rh 4d": {"electrons_per_atom": 8.3, "centre_eV": -2.73, "lower_mark_eV": -5.6, "upper_mark_eV": -0.7}, "Ge 4s": {"electrons_per_atom": 1.4, "centre_eV": -9.7, "lower_mark_eV": -11.5, "upper_mark_eV": -2.3}, "Ge 4p": {"electrons_per_atom": 2.6, "centre_eV": -5.27, "lower_mark_eV": -7.4, "upper_mark_eV": -2.1}}, "states_at_the_fermi_level_per_eV_per_atom": 0.86, "mean_states_per_eV_per_atom_in_ranges_from_the_fermi_level": {"−1.5 to 0 eV": 0.86, "−0.3 to 0 eV": 0.64, "0 to 0.3 eV": 0.78, "0 to 1.5 eV": 0.43}, "shares_at_the_fermi_level_percent": {"Rh 4d": 46, "Pt 5d": 45, "Ge 4s": 3, "Ge 4p": 3, "the rest": 4}, "states_at_the_fermi_level_per_eV_per_atom_of_its_element": {"Pt 5d": 0.77, "Rh 4d": 1.57, "Ge 4s": 0.1, "Ge 4p": 0.094}}, "ground_state": {"method": "r²SCAN", "program": "our DFT code", "energy_above_hull_meV_per_atom": 36, "magnetic_order": "none"}, "notes_on_the_results": {"notes": ["Within 1.5 eV of the Fermi level the density of states, per eV and atom and averaged over about 0.1 eV, is highest (1.35) at −1.45 eV. Within 1.5 eV of the Fermi level it is lowest (0.12) at +0.50 eV."]}, "run_times": {"this_property": ["Our DFT code, r²SCAN single point with density of states (8 atoms, 9×9×9 k-mesh, 17×17×17 k-mesh for the density of states): 36 s on 16 vCPUs (AMD EPYC)."]}}